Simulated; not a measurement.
{"material": "amorphous SnO₂ on monolayer WS₂", "family": "amorphous insulators on monolayer channels", "design": {"channel": "WS2", "host": "Sn", "guest": null, "share": 0.3, "nitrogen": 0}, "what": "one periodic stack of amorphous SnO₂ and monolayer WS₂, with two interfaces", "formula": "Sn40W12H8O84S24", "method": "A stack is periodic, with one perfect trigonal prismatic sheet of 12 formula units between the two faces of a film of the insulator. The film was melted and quenched alone by the learned potential PET-MAD, with every mass set to 25 u, and four hydrogens on each face, which extra anions balance (two H₂O in an oxide). Restraints kept it within 21 Å, the anions apart, and each hydrogen on an anion near its face. That potential, with D3's dispersion, laid the sheet on the film and set the stack's height. Then r²SCAN+rVV10 relaxed its atoms for up to about eight steps at Γ, and r²SCAN at one other k-point lined up the sheet and the film's middle by the potentials at their atoms. The insulator's edges are medians over 6 cells of the glass alone, which PET-MAD quenched and r²SCAN relaxed. They are from PBE0 with 1/ε∞ of exact exchange, in one snapshot of PET-MAD's zero-point and 300 K vibrations. The sheet is cut from the 2H crystal, as r²SCAN+rVV10 relaxes that. Its edges are the free sheet's in HSE06, each moved as spin–orbit coupling moves r²SCAN's. The code is our DFT code, but for the crystal, the spin–orbit shifts and the glass's ε∞, which are VASP's.", "check_against_measurements": {"summary": "This method failed its check, against 20 barriers for holes by photoemission on MoS₂ and WS₂ of one or more layers. A change of insulator was 1.31 eV off (root mean square), where 0.5 was allowed and predicting no change gives 1.28. The values were 1.0 eV off, and the worst, one each of TiO₂ and ZnO, 2.5 eV. Three changes of channel on silica were 0.95 eV off, against 0.57. Six conduction edges by internal photoemission were from 0.4 eV too low to 1.4 eV too high. These figures are from before hydrogen was tethered to the anions in the melt. The channel's gap, which the barrier for electrons subtracts, is unchecked, as are the density, the permittivity and the bonds.", "properties": {}}, "caveats": ["The barriers rest on the dipoles of the film's faces, which the potential and the assumed amount of hydrogen set, and the standard errors leave that out. The potential feels no long-range field, and nothing keeps a film unpolarised. So a stack's barriers are for the film's middle, between faces whose own can differ by 2 eV. An insulator that is grown on a sheet may meet it quite differently, and its screening of the sheet's gap isn't included.", "A stack has a gap if r²SCAN gives it over 0.3 eV at its one k-point. The others are averaged in, and the mean is unsound if they are the majority.", "By our own rule, a cell is partly crystallised if its cations' strongest Bragg peak is over half a perfect crystal's. Glassy ones have 0.15 to 0.4 of it, and some lie between.", "The hybrid's gaps of these glasses can miss those of real films by about 2 eV either way. Silica's is 9.9 eV against a measured 8.9 (Afanas'ev and Stesmans, 2000).", "The quick quench leaves defects in some films, such as molecules of water, or silicon with under four anions."], "this_stack": {"electron_barrier_ev": -2.344, "hole_barrier_ev": 3.143, "r2scan_gap_at_one_k_point_ev": 0.266}, "mean_of_all_stacks": {"electron_barrier_ev": -2.174, "hole_barrier_ev": 2.972, "percent_with_a_gap": 56.25}, "partly_crystallised": false, "strongest_bragg_peak_of_the_cations": 0.232, "closest_pair_across_without_hydrogen": {"atoms": "S–O", "angstrom": 3.01}, "hydrogens_on_no_anion": 0, "oxygens_with_two_or_more_hydrogens": 0, "quench_ps": 15.3, "structure_from_learned_potential": {"lattice_angstrom": [[10.97, 0.0, 0.0], [-5.485, 9.5, 0.0], [0.0, 0.0, 26.445]], "sites_fractional": [["W", 0.1598, 0.658, 0.0505], ["S", 0.8263, 0.3249, 0.9916], ["S", 0.8275, 0.326, 0.1101], ["W", 0.3266, 0.9919, 0.0499], ["S", 0.9937, 0.6579, 0.9914], ["S", 0.9938, 0.6594, 0.1096], ["W", 0.1599, 0.1585, 0.0497], ["S", 0.825, 0.8241, 0.9931], ["S", 0.8276, 0.8253, 0.1101], ["W", 0.3263, 0.4917, 0.0506], ["S", 0.9913, 0.1571, 0.9916], ["S", 0.9946, 0.1589, 0.1098], ["W", 0.4931, 0.8255, 0.0517], ["S", 0.1598, 0.4921, 0.9913], ["S", 0.1597, 0.4919, 0.1098], ["W", 0.4936, 0.3254, 0.0503], ["S", 0.1591, 0.9905, 0.9904], ["S", 0.1591, 0.9919, 0.1075], ["W", 0.659, 0.6579, 0.0514], ["S", 0.3271, 0.3258, 0.991], ["S", 0.3257, 0.324, 0.1092], ["W", 0.8256, 0.9918, 0.0517], ["S", 0.494, 0.6603, 0.9922], ["S", 0.4924, 0.658, 0.1104], ["W", 0.6599, 0.1594, 0.0513], ["S", 0.3281, 0.8247, 0.992], ["S", 0.3251, 0.826, 0.1099], ["W", 0.8266, 0.4915, 0.0507], ["S", 0.494, 0.1588, 0.9912], ["S", 0.4912, 0.1583, 0.1097], ["W", 0.993, 0.8241, 0.0501], ["S", 0.6608, 0.4933, 0.9916], ["S", 0.6597, 0.4914, 0.1099], ["W", 0.9929, 0.3252, 0.0507], ["S", 0.6583, 0.9921, 0.9931], ["S", 0.6597, 0.9927, 0.1108], ["Sn", 0.3423, 0.1328, 0.7929], ["O", 0.2225, 0.4332, 0.7864], ["Sn", 0.3726, 0.61, 0.322], ["O", 0.1157, 0.4389, 0.4451], ["O", 0.4825, 0.295, 0.8297], ["O", 0.181, 0.5998, 0.705], ["O", 0.1848, 0.0288, 0.8381], ["O", 0.269, 0.9352, 0.4271], ["O", 0.0718, 0.6524, 0.6163], ["O", 0.9237, 0.7858, 0.8944], ["Sn", 0.713, 0.1658, 0.3624], ["Sn", 0.5794, 0.4883, 0.8057], ["Sn", 0.6998, 0.0717, 0.5714], ["O", 0.1692, 0.4748, 0.353], ["Sn", 0.0802, 0.8248, 0.8499], ["O", 0.5561, 0.8871, 0.6049], ["Sn", 0.3338, 0.9307, 0.5046], ["Sn", 0.3725, 0.957, 0.3571], ["Sn", 0.8785, 0.6796, 0.7363], ["Sn", 0.5474, 0.9388, 0.7883], ["O", 0.366, 0.7787, 0.4707], ["Sn", 0.7708, 0.8004, 0.8595], ["Sn", 0.6542, 0.3701, 0.6287], ["O", 0.0219, 0.9564, 0.4397], ["O", 0.6727, 0.8405, 0.5134], ["O", 0.1606, 0.2381, 0.6045], ["O", 0.2557, 0.3934, 0.686], ["O", 0.8018, 0.7962, 0.7005], ["Sn", 0.1161, 0.2658, 0.7432], ["O", 0.2203, 0.9033, 0.3058], ["Sn", 0.6587, 0.8219, 0.6548], ["Sn", 0.84, 0.9549, 0.7516], ["Sn", 0.9859, 0.762, 0.4484], ["Sn", 0.2333, 0.1019, 0.4289], ["O", 0.6341, 0.3005, 0.3726], ["O", 0.5473, 0.0664, 0.3079], ["O", 0.9044, 0.8938, 0.3357], ["O", 0.6853, 0.5288, 0.3264], ["O", 0.8072, 0.9647, 0.2195], ["O", 0.1786, 0.9997, 0.2081], ["Sn", 0.835, 0.4972, 0.3731], ["O", 0.8781, 0.3557, 0.3401], ["O", 0.4519, 0.6897, 0.6727], ["Sn", 0.0547, 0.4594, 0.2905], ["Sn", 0.5819, 0.8856, 0.4573], ["O", 0.9804, 0.3434, 0.6242], ["Sn", 0.2227, 0.6426, 0.4188], ["O", 0.3865, 0.5995, 0.4083], ["Sn", 0.3537, 0.7465, 0.6194], ["Sn", 0.1211, 0.3863, 0.5703], ["O", 0.813, 0.6582, 0.4045], ["O", 0.0671, 0.8004, 0.7028], ["O", 0.9603, 0.3362, 0.7306], ["O", 0.3762, 0.9813, 0.7685], ["O", 0.7579, 0.5005, 0.5733], ["O", 0.8164, 0.0002, 0.6143], ["O", 0.5506, 0.0023, 0.4009], ["O", 0.9948, 0.0876, 0.7013], ["O", 0.0501, 0.6565, 0.4031], ["Sn", 0.5001, 0.3382, 0.3329], ["Sn", 0.2285, 0.7862, 0.7403], ["O", 0.4419, 0.2287, 0.2689], ["O", 0.9831, 0.5978, 0.3028], ["Sn", 0.0151, 0.0481, 0.6273], ["O", 0.2117, 0.067, 0.6509], ["Sn", 0.3537, 0.5703, 0.7344], ["O", 0.2498, 0.5762, 0.2616], ["Sn", 0.7203, 0.7229, 0.3507], ["O", 0.6879, 0.8733, 0.8063], ["O", 0.7669, 0.5273, 0.7838], ["Sn", 0.9954, 0.4782, 0.6737], ["Sn", 0.9324, 0.1133, 0.2658], ["Sn", 0.9086, 0.0258, 0.3912], ["O", 0.8248, 0.0832, 0.3302], ["O", 0.6572, 0.6739, 0.6112], ["O", 0.8311, 0.5067, 0.6818], ["O", 0.38, 0.7491, 0.7698], ["O", 0.1123, 0.1837, 0.3962], ["O", 0.3101, 0.1079, 0.5031], ["O", 0.1233, 0.165, 0.2843], ["O", 0.2698, 0.2068, 0.7407], ["O", 0.8612, 0.6984, 0.5102], ["O", 0.2879, 0.5757, 0.5803], ["O", 0.3257, 0.7569, 0.3557], ["Sn", 0.8603, 0.267, 0.7961], ["Sn", 0.3368, 0.2745, 0.6594], ["O", 0.5295, 0.5708, 0.7506], ["O", 0.6609, 0.1994, 0.6118], ["O", 0.116, 0.7632, 0.5033], ["O", 0.318, 0.8635, 0.6709], ["O", 0.0661, 0.7059, 0.79], ["O", 0.364, 0.3099, 0.4409], ["O", 0.9998, 0.8733, 0.5976], ["Sn", 0.3803, 0.325, 0.522], ["O", 0.3755, 0.4197, 0.3407], ["O", 0.8314, 0.1504, 0.4242], ["O", 0.826, 0.4225, 0.445], ["O", 0.6717, 0.9509, 0.7162], ["O", 0.6139, 0.6072, 0.8655], ["O", 0.3052, 0.8829, 0.5776], ["Sn", 0.6783, 0.6702, 0.5391], ["O", 0.9499, 0.1415, 0.7932], ["O", 0.9413, 0.3948, 0.8529], ["O", 0.7662, 0.9487, 0.9012], ["Sn", 0.9595, 0.6124, 0.5523], ["O", 0.2065, 0.3351, 0.5123], ["O", 0.4523, 0.3208, 0.5921], ["O", 0.8766, 0.1878, 0.5299], ["O", 0.4794, 0.9189, 0.8603], ["Sn", 0.9155, 0.3232, 0.4728], ["O", 0.3391, 0.1375, 0.3603], ["O", 0.0102, 0.4692, 0.5298], ["O", 0.9605, 0.2971, 0.2443], ["O", 0.9029, 0.834, 0.7937], ["O", 0.6611, 0.1493, 0.7918], ["O", 0.5332, 0.5123, 0.5027], ["O", 0.71, 0.8553, 0.4076], ["O", 0.1991, 0.7841, 0.8943], ["O", 0.575, 0.7237, 0.307], ["O", 0.5591, 0.0203, 0.5087], ["Sn", 0.2388, 0.0769, 0.2767], ["Sn", 0.1604, 0.8707, 0.632], ["Sn", 0.2516, 0.3891, 0.4075], ["O", 0.5268, 0.3297, 0.6866], ["H", 0.7319, 0.8915, 0.2393], ["H", 0.5292, 0.1272, 0.2852], ["H", 0.1851, 0.9157, 0.2048], ["H", 0.0581, 0.6965, 0.3042], ["H", 0.0379, 0.4629, 0.8445], ["H", 0.2967, 0.8283, 0.8822], ["H", 0.8439, 0.9936, 0.9244], ["H", 0.5568, 0.939, 0.8826]]}, "structure_after_r2scan": {"lattice_angstrom": [[10.97, 0.0, 0.0], [-5.485, 9.5, 0.0], [0.0, 0.0, 26.445]], "sites_fractional": [["W", 0.1288, 0.5868, 0.0565], ["S", 0.7951, 0.2529, 0.9974], ["S", 0.7953, 0.2541, 0.1162], ["W", 0.2956, 0.9194, 0.0562], ["S", 0.9621, 0.5864, 0.9968], ["S", 0.9619, 0.587, 0.1156], ["W", 0.1295, 0.0867, 0.0567], ["S", 0.7937, 0.7537, 0.9976], ["S", 0.7957, 0.7532, 0.1161], ["W", 0.2951, 0.4199, 0.0568], ["S", 0.9626, 0.0873, 0.9984], ["S", 0.9632, 0.0876, 0.1162], ["W", 0.4618, 0.7532, 0.0573], ["S", 0.1285, 0.4199, 0.9974], ["S", 0.1287, 0.4207, 0.1162], ["W", 0.4619, 0.2535, 0.0566], ["S", 0.1287, 0.9197, 0.9968], ["S", 0.1281, 0.9179, 0.1147], ["W", 0.6285, 0.5867, 0.0568], ["S", 0.2955, 0.2536, 0.9973], ["S", 0.2954, 0.2533, 0.116], ["W", 0.7949, 0.9202, 0.0574], ["S", 0.4617, 0.5869, 0.9977], ["S", 0.4618, 0.586, 0.1163], ["W", 0.6285, 0.0869, 0.0571], ["S", 0.2967, 0.7529, 0.9976], ["S", 0.2946, 0.7533, 0.1162], ["W", 0.7954, 0.4202, 0.0564], ["S", 0.4626, 0.087, 0.9973], ["S", 0.4609, 0.0864, 0.116], ["W", 0.961, 0.7525, 0.0559], ["S", 0.6285, 0.4204, 0.9973], ["S", 0.6288, 0.4199, 0.1159], ["W", 0.962, 0.2541, 0.057], ["S", 0.6279, 0.9199, 0.9982], ["S", 0.6284, 0.9203, 0.1166], ["Sn", 0.3519, 0.1392, 0.7963], ["O", 0.234, 0.4462, 0.7798], ["Sn", 0.3771, 0.6269, 0.3248], ["O", 0.1148, 0.473, 0.4469], ["O", 0.4976, 0.3084, 0.8272], ["O", 0.1962, 0.6168, 0.7011], ["O", 0.1999, 0.0282, 0.8422], ["O", 0.2818, 0.9674, 0.4262], ["O", 0.0855, 0.6758, 0.6155], ["O", 0.9281, 0.7748, 0.8898], ["Sn", 0.7174, 0.1892, 0.3598], ["Sn", 0.5911, 0.499, 0.8003], ["Sn", 0.7098, 0.0862, 0.565], ["O", 0.1762, 0.5044, 0.3569], ["Sn", 0.0961, 0.8219, 0.8518], ["O", 0.5681, 0.9093, 0.6028], ["Sn", 0.3366, 0.9528, 0.5029], ["Sn", 0.3781, 0.9824, 0.3543], ["Sn", 0.8971, 0.7008, 0.7342], ["Sn", 0.5631, 0.9533, 0.7858], ["O", 0.3592, 0.7983, 0.4688], ["Sn", 0.7877, 0.8111, 0.8553], ["Sn", 0.6713, 0.3866, 0.6269], ["O", 0.0271, 0.9786, 0.4364], ["O", 0.6592, 0.847, 0.5101], ["O", 0.1664, 0.2509, 0.5813], ["O", 0.2689, 0.3962, 0.6799], ["O", 0.8097, 0.8081, 0.6984], ["Sn", 0.1261, 0.2787, 0.7372], ["O", 0.2335, 0.9355, 0.3009], ["Sn", 0.6735, 0.8446, 0.6516], ["Sn", 0.8547, 0.9703, 0.7476], ["Sn", 0.9812, 0.7824, 0.4474], ["Sn", 0.238, 0.1271, 0.4286], ["O", 0.6401, 0.3255, 0.3711], ["O", 0.5536, 0.0943, 0.3053], ["O", 0.9129, 0.9217, 0.3352], ["O", 0.6934, 0.5561, 0.3237], ["O", 0.8042, 0.9776, 0.2219], ["O", 0.1344, 0.0436, 0.2166], ["Sn", 0.8395, 0.5244, 0.3697], ["O", 0.8836, 0.3803, 0.3394], ["O", 0.4644, 0.7069, 0.6683], ["Sn", 0.0628, 0.4752, 0.2917], ["Sn", 0.5712, 0.8915, 0.4524], ["O", 0.0092, 0.3597, 0.6234], ["Sn", 0.2187, 0.6664, 0.4147], ["O", 0.3972, 0.6342, 0.4126], ["Sn", 0.3658, 0.7676, 0.6162], ["Sn", 0.126, 0.4127, 0.5616], ["O", 0.8089, 0.6793, 0.4039], ["O", 0.087, 0.8282, 0.7022], ["O", 0.9729, 0.3525, 0.7262], ["O", 0.3897, 0.995, 0.7669], ["O", 0.7691, 0.5252, 0.5737], ["O", 0.8309, 0.0189, 0.6072], ["O", 0.5542, 0.0226, 0.3973], ["O", 0.0078, 0.1033, 0.6942], ["O", 0.0516, 0.6893, 0.3988], ["Sn", 0.5058, 0.3667, 0.3336], ["Sn", 0.2442, 0.8015, 0.7384], ["O", 0.4396, 0.2655, 0.2683], ["O", 0.9929, 0.6171, 0.2991], ["Sn", 0.0339, 0.0774, 0.6185], ["O", 0.2295, 0.0981, 0.6435], ["Sn", 0.3655, 0.5837, 0.7285], ["O", 0.2583, 0.5843, 0.2632], ["Sn", 0.7284, 0.7525, 0.3498], ["O", 0.7032, 0.8887, 0.8024], ["O", 0.7818, 0.546, 0.7805], ["Sn", 0.0103, 0.4959, 0.6694], ["Sn", 0.9408, 0.1278, 0.2648], ["Sn", 0.9195, 0.0607, 0.3894], ["O", 0.8276, 0.1056, 0.3282], ["O", 0.6711, 0.6964, 0.6093], ["O", 0.8493, 0.5277, 0.6796], ["O", 0.3977, 0.7634, 0.7656], ["O", 0.1192, 0.2196, 0.4053], ["O", 0.3006, 0.121, 0.5068], ["O", 0.1189, 0.1906, 0.2999], ["O", 0.2783, 0.2103, 0.7418], ["O", 0.8607, 0.7238, 0.5098], ["O", 0.2961, 0.5974, 0.5766], ["O", 0.331, 0.7818, 0.3537], ["Sn", 0.8747, 0.2841, 0.7921], ["Sn", 0.3702, 0.2883, 0.6689], ["O", 0.5274, 0.5549, 0.7406], ["O", 0.6822, 0.2229, 0.6042], ["O", 0.1168, 0.7884, 0.5015], ["O", 0.3343, 0.8846, 0.6694], ["O", 0.0793, 0.7171, 0.7867], ["O", 0.3787, 0.3267, 0.4437], ["O", 0.0166, 0.8929, 0.5956], ["Sn", 0.3705, 0.3294, 0.5295], ["O", 0.3864, 0.4491, 0.3491], ["O", 0.8377, 0.1846, 0.4211], ["O", 0.8329, 0.4612, 0.4434], ["O", 0.6886, 0.9713, 0.7122], ["O", 0.6196, 0.6237, 0.8571], ["O", 0.3145, 0.9034, 0.5757], ["Sn", 0.673, 0.6832, 0.5371], ["O", 0.9648, 0.1576, 0.7879], ["O", 0.9537, 0.4085, 0.8495], ["O", 0.7949, 0.9619, 0.8972], ["Sn", 0.9682, 0.6485, 0.5534], ["O", 0.235, 0.3894, 0.5028], ["O", 0.4658, 0.3415, 0.5979], ["O", 0.8885, 0.2139, 0.525], ["O", 0.492, 0.9346, 0.8568], ["Sn", 0.9128, 0.3527, 0.4706], ["O", 0.3412, 0.1625, 0.3591], ["O", 0.0022, 0.491, 0.5312], ["O", 0.9712, 0.3142, 0.2447], ["O", 0.9209, 0.8542, 0.7898], ["O", 0.676, 0.1636, 0.7883], ["O", 0.5308, 0.5118, 0.5076], ["O", 0.7203, 0.886, 0.4067], ["O", 0.2135, 0.7691, 0.8903], ["O", 0.5777, 0.7484, 0.3089], ["O", 0.5637, 0.0366, 0.5047], ["Sn", 0.2401, 0.1122, 0.2807], ["Sn", 0.1769, 0.896, 0.632], ["Sn", 0.2688, 0.4232, 0.4221], ["O", 0.5574, 0.3271, 0.6897], ["H", 0.7221, 0.9173, 0.2423], ["H", 0.5381, 0.1533, 0.2813], ["H", 0.1311, 0.957, 0.2066], ["H", 0.0669, 0.7161, 0.2991], ["H", 0.054, 0.4701, 0.8442], ["H", 0.313, 0.8244, 0.8801], ["H", 0.8681, 0.9942, 0.9225], ["H", 0.5667, 0.957, 0.8808]]}, "definitions": "The barrier for holes is the channel's valence edge less the insulator's, and that for electrons is the insulator's conduction edge less the channel's. By our own rule, the glass's valence edge passes over one filled level for every 20 anions, which in oxides usually puts it 0.2 to 0.7 eV under the highest, and with nitrogen can put it further. Its conduction edge passes over up to as many empty levels that are spread over fewer than ten atoms.", "run_times": ["r²SCAN and HSE06 on the channel in our DFT code, 2 runs (3 to 12 atoms): 22 to 28 s each on 16 vCPUs (AMD EPYC, Intel Xeon).", "melt, quench and vibrations of the glass with PET-MAD, 6 runs (111 atoms): 838 to 2,584 s each on 4 vCPUs (AMD EPYC, Intel Xeon).", "r²SCAN relaxation of the glass in our DFT code, 6 runs (111 atoms): 96 to 337 s each on 16 vCPUs (AMD EPYC).", "levels of the glass in our DFT code, once with HSE06 and twice with dielectric-dependent PBE0, 6 runs (111 atoms): 281 to 1,157 s each on 16 vCPUs (AMD EPYC, Intel Xeon).", "melt and quench of the film with PET-MAD, 16 runs (132 atoms): 1,699 to 2,839 s each on 4 vCPUs (AMD EPYC).", "relaxation of the sheet on the film with PET-MAD and D3, 16 runs (168 atoms): 513 to 795 s each on 4 vCPUs (AMD EPYC).", "r²SCAN+rVV10 relaxation of the stack in our DFT code, 16 runs (168 atoms): 69 to 155 s each on 16 vCPUs (AMD EPYC, Intel Xeon)."]}